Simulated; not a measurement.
{"subject": "A step of wet etching: the Ti–O bond of Ti(OH)₃–OTi(OH)₃, attacked in water by H₃O⁺ (hydrolysis), with 4 further water molecules", "context": "The cluster is a free molecule that stands for one site of TiO₂, with no lattice to hold it. A metal starts with at most four neighbours here, fewer than it has in many solids, and so may react far more easily than its film. Its levels include its uptake of water, which is taken to be fast, so they aren't like for like with a nonmetal's. It can take up only the case's own few waters, which it shares with any second metal, so it may still have too few. The etchant is met in acid baths. Clusters and etchants are crossed systematically, so this needn't be a workable etch, and one step's rate isn't a film's etch rate.", "cluster_smiles": "[OH][Ti]([OH])([OH])[O:2][Ti:1]([OH])([OH])[OH]", "etchant_smiles": "[OH3+:3]", "numbered_atoms": "1 is the centre, 2 leaves it, and 3 or an atom like it attacks. Protons on N, O, S and halogens are free to move, so the names are of the starting forms.", "total_charge": 1, "method": {"search": "A learned potential (OrbMol-v2), with a correction for the solvent that we fitted to DFT, searched at random for the complexes, intermediates and saddles, with protons passing directly or by way of the other molecules. It kept only paths on which the named etchant breaks the named bond, though a water may bind the centre too, and which leave the cluster's other bonds whole. So an attack by another of the molecules, on another bond or on a capping group may be faster. It also left out structures with a further bridge to a metal, which can be much lower. Most of that search ran on a quicker network that we taught to copy the potential, which then refined the lowest. A second search tried more of the waters on each metal, and other ways of sharing them and their protons, at the minima and saddles of the likelier paths, and a third did so again at those that then seemed to decide the barrier. DFT converged those that seemed clearly lower, and ωB97M-V chose among them. B3LYP-D4 binds each of a metal's ligands about 10 kJ/mol more weakly than ωB97M-V. That, and its liking for H₃O⁺, were then allowed for in choosing those forms, the paths and the side wells. All structures are closed shells, so no path by way of radicals, or of the solid's own electrons and holes, was searched.", "structures_and_vibrations": "B3LYP-D4 in PySCF, in a C-PCM continuum of water with SMD's radii (but at least 2 Å for metals), then converged the lowest candidates, followed each saddle downhill to both its ends by relaxations in short steps, and gave the vibrations, by differences of its forces. Its basis is def2-SVP on H to F, and def2-TZVP on heavier atoms without the main groups' f functions, with diffuse functions on N, chalcogens and halogens. Every structure, vibration and energy here is from DFT or beyond. ", "energies": "Final energies are single points by PySCF, in the def2-TZVPD basis with density fitting, in SMD's continuum of water at 25 °C, with SMD18's radii for Br and I and at least 2 Å for each metal. Elements past Kr have def2's scalar-relativistic core potentials, and there is no other relativity, no spin–orbit coupling and no counterpoise correction. The second continuum is C-PCM, with 1.2 times the van der Waals radii (1.32 Å for H, and at least 2.4 Å for metals) and no surface tensions. The values in a vacuum are on the same structures. There most ions with two or more negative charges don't bind their last electrons, which only the basis holds in. CCSD(T) is a composite estimate of its basis limit in a vacuum, with ωB97M-V's solvation energy added: Hartree–Fock in quadruple zeta, MP2's correlation extrapolated from triple and quadruple zeta (both by PySCF), and Psi4's DLPNO-CCSD(T) less its local MP2 in triple zeta, with its normal cut-offs, but for a tight one on pairs and looser ones on triples. The bases are jun-cc-pV(n+d)Z for H, B to F and Al to Cl, cc-pwCVnZ for the d block, and aug-cc-pwCVnZ less its highest diffuse shell for the heavier p block, with core potentials from Cu on. The d block's outer cores and the heavier p block's d shells are correlated, and other cores are frozen. On 14 small reactions of ours, the local approximation was 0.014 eV (0.6% of their mean size) from canonical CCSD(T) on average, and at most 0.04 eV (3%), and bound every complex a little too weakly.", "charges_and_bond_orders": "Charges, Wiberg's bond orders (both in intrinsic atomic orbitals) and frontier levels are ωB97M-V's in SMD. Atoms are numbered by their lines in that point's own structure, and angles are in degrees.", "free_energies": "A free energy adds to each method's energy the zero-point and thermal terms of a rigid rotor and harmonic oscillator, with Grimme's free-rotor entropy for soft modes, at 1 mol/L. Each state is the lowest arrangement that was found for it, with no symmetry number or entropy of conformers, so values are for one bond. Changes of conformer and of hydrogen bonds, the moves of protons away from an intermediate's centre or within the reactants' and products' complexes, and a metal's uptake of water are all taken to be fast.", "barriers_and_rates": "The barrier is the largest rise in free energy along the path, from the separate reactants, their complex, or any intermediate that is reached before that rise's top. B3LYP-D4, with estimated thermal terms, judges which minima off the path are so reached. But where such a minimum seemed deep enough to raise the barrier, and its way in lay within about 30 kJ/mol of that top, ωB97M-V at 25 °C settles it for all methods. Every method's barrier is along the path that is lowest by ωB97M-V, which needn't be its own lowest. Rates are Eyring's, with no tunnelling or recrossing. The continuum is that of pure water at 25 °C at every temperature, which is a rough stand-in for a hot or concentrated bath, and its own entropy is counted in the energy. Bringing molecules together costs a gas's entropy here, so a barrier from the separate reactants probably grows too fast with temperature, by roughly 15 kJ/mol in 100 K, and these rates give no reliable activation energy."}, "known_errors": "These calculations missed their check against measurements, in every method. On 31 measured rates of molecules in water, ωB97M-V's barriers are 13 kJ/mol (17%) off on average, which is over a hundredfold in rate. It orders 49 of 53 clearly different pairs of molecules' rates rightly, but its differences are about as far off as the measured ones are large. Against 19 etch rates of Si, Ge and their compounds, each taken as one site's barrier, it's 27 kJ/mol (30%) off, and orders only 16 of 21 clear pairs rightly, so it doesn't predict selectivities. Its 22 activation energies are 30 kJ/mol (51%) too low on average. No molecule tested an oxidation, fluoride's attack on Si, or any bond of Si or Ge but Si–O, and nothing tested HfO₂, ZrO₂, a low-k film or any III–V compound but AlN. For metals, ωB97M-V's barriers are 15 kJ/mol (29%) too low on average for eight exchanges on dissolved Al and Ga. Against nine etch rates of metals' oxides they are 44 (54%) too low, and order only 8 of 14 clear pairs rightly. Water's own path also runs in such a bath, so a barrier above water's doesn't mean that this etchant slows the step. In our own tests, three new searches in place of the one, with an earlier and less thorough way of following them up, moved 102 barriers by 4 kJ/mol (6%) on average, 13 of them by over 10, and by at most 26. Converging and vibrating the structures again in a triple-zeta basis on every atom moved 21 smaller cases' barriers by 1.2 kJ/mol (1.4%) on average, and by at most 4. The forces leave out the grid's response. Adding it, on a finer grid, moved 34 structures' free energies by 0.3 kJ/mol on average (0.4% of a typical barrier), and by at most 3.", "separate_reactants": {"about": "The zero of every level is the cluster alone at 1 mol/L, and the etchant together with its waters at 1 mol/L, each in the continuum. Its metal has taken up no more water there, so the other levels include any that it then binds.", "cluster": {"centre": "Ti6", "centre's_charge": 1.53, "centre's_neighbours": [{"atoms": "Ti6–O5", "group": "O(Ti), which leaves", "length_ang": 1.803, "bond_order": 0.99, "charge": -0.75, "hydrogen_bonds_accepted": 0}, {"atoms": "Ti6–O7", "group": "OH", "length_ang": 1.813, "bond_order": 0.99, "charge": -0.79, "hydrogen_bonds_accepted": 0, "angle_from_the_leaving_atom": 113}, {"atoms": "Ti6–O8", "group": "OH", "length_ang": 1.843, "bond_order": 0.87, "charge": -0.8, "hydrogen_bonds_accepted": 1, "angle_from_the_leaving_atom": 102}, {"atoms": "Ti6–O9", "group": "OH", "length_ang": 1.822, "bond_order": 0.96, "charge": -0.8, "hydrogen_bonds_accepted": 0, "angle_from_the_leaving_atom": 112}], "highest_filled_eV": -11.124, "lowest_empty_eV": 0.459}, "etchant_with_its_waters": {"molecules": "H₃O⁺ + 4 H₂O", "highest_filled_eV": -11.973}}, "mechanism": "hydrolysis, in which the metal's uptake of water isn't counted as a step of its own", "lowest_path_found": [{"point": "the reactants' complex", "molecules": "Ti₂H₁₃O₁₀⁺ + 2 H₂O", "free_energy_at_25_C_kJ_per_mol": {"ωB97M-V": -33.5, "PBE0-D3(BJ)": -17.0, "r²SCAN-D4": -31.4, "LC-ωPBE-D3(BJ)": -23.9, "ωB97M-V in C-PCM": -45.4}, "energy_without_thermal_terms_by_ωB97M-V_kJ_per_mol": -115.6, "centre": "Ti6", "centre's_charge": 1.53, "centre's_neighbours": [{"atoms": "Ti6–O5", "group": "O(Ti), which leaves", "length_ang": 1.841, "bond_order": 0.85, "charge": -0.69, "hydrogen_bonds_accepted": 0}, {"atoms": "Ti6–O7", "group": "OH", "length_ang": 1.838, "bond_order": 0.94, "charge": -0.8, "hydrogen_bonds_accepted": 0, "angle_from_the_leaving_atom": 120}, {"atoms": "Ti6–O8", "group": "OH₂", "length_ang": 2.216, "bond_order": 0.27, "charge": -0.73, "hydrogen_bonds_accepted": 0, "angle_from_the_leaving_atom": 82}, {"atoms": "Ti6–O9", "group": "OH", "length_ang": 1.867, "bond_order": 0.82, "charge": -0.81, "hydrogen_bonds_accepted": 1, "angle_from_the_leaving_atom": 120}, {"atoms": "Ti6–O10", "group": "OH", "length_ang": 1.859, "bond_order": 0.88, "charge": -0.77, "hydrogen_bonds_accepted": 1, "angle_from_the_leaving_atom": 94}]}, {"point": "saddle 1", "what": "Between the two ends of its descents, Ti6–O5 breaks.", "unstable_mode_per_cm": "100i", "that_mode_mostly_changes": ["O5–Ti6"], "free_energy_at_25_C_kJ_per_mol": {"ωB97M-V": 17.6, "PBE0-D3(BJ)": 39.5, "r²SCAN-D4": 23.7, "LC-ωPBE-D3(BJ)": 21.9, "ωB97M-V in C-PCM": 15.6}, "energy_without_thermal_terms_by_ωB97M-V_kJ_per_mol": -66.5, "centre": "Ti6", "centre's_charge": 1.41, "centre's_neighbours": [{"atoms": "Ti6–O5", "group": "OH(Ti), which leaves", "length_ang": 2.93, "bond_order": 0.04, "charge": -0.75, "hydrogen_bonds_accepted": 1}, {"atoms": "Ti6–O7", "group": "OH₂", "length_ang": 2.111, "bond_order": 0.34, "charge": -0.73, "hydrogen_bonds_accepted": 0, "angle_from_the_leaving_atom": 77}, {"atoms": "Ti6–O8", "group": "OH", "length_ang": 1.868, "bond_order": 0.85, "charge": -0.83, "hydrogen_bonds_accepted": 1, "angle_from_the_leaving_atom": 65}, {"atoms": "Ti6–O9", "group": "O", "length_ang": 1.638, "bond_order": 1.97, "charge": -0.66, "hydrogen_bonds_accepted": 0, "angle_from_the_leaving_atom": 174}, {"atoms": "Ti6–O12", "group": "OH₂", "length_ang": 2.099, "bond_order": 0.37, "charge": -0.71, "hydrogen_bonds_accepted": 0, "angle_from_the_leaving_atom": 84}, {"atoms": "Ti6–O13", "group": "OH₂", "length_ang": 2.087, "bond_order": 0.38, "charge": -0.71, "hydrogen_bonds_accepted": 0, "angle_from_the_leaving_atom": 82}]}, {"point": "the products' complex", "molecules": "TiH₉O₆⁺ + TiH₈O₆", "free_energy_at_25_C_kJ_per_mol": {"ωB97M-V": -3.0, "PBE0-D3(BJ)": 26.6, "r²SCAN-D4": 8.9, "LC-ωPBE-D3(BJ)": 4.1, "ωB97M-V in C-PCM": -14.3}, "energy_without_thermal_terms_by_ωB97M-V_kJ_per_mol": -78.6, "centre": "Ti6", "centre's_charge": 1.4, "centre's_neighbours": [{"atoms": "Ti6–O5", "group": "OH(Ti), which leaves", "length_ang": 4.307, "bond_order": 0, "charge": -0.75, "hydrogen_bonds_accepted": 1}, {"atoms": "Ti6–O8", "group": "O", "length_ang": 1.652, "bond_order": 1.91, "charge": -0.71, "hydrogen_bonds_accepted": 0}, {"atoms": "Ti6–O9", "group": "OH", "length_ang": 1.924, "bond_order": 0.69, "charge": -0.82, "hydrogen_bonds_accepted": 1}, {"atoms": "Ti6–O10", "group": "OH₂", "length_ang": 2.212, "bond_order": 0.27, "charge": -0.71, "hydrogen_bonds_accepted": 0}, {"atoms": "Ti6–O11", "group": "OH", "length_ang": 1.913, "bond_order": 0.71, "charge": -0.81, "hydrogen_bonds_accepted": 1}, {"atoms": "Ti6–O12", "group": "OH₂", "length_ang": 2.42, "bond_order": 0.15, "charge": -0.78, "hydrogen_bonds_accepted": 0}, {"atoms": "Ti6–O13", "group": "OH₂", "length_ang": 2.251, "bond_order": 0.24, "charge": -0.72, "hydrogen_bonds_accepted": 0}]}], "barrier": {"at_25_C_kJ_per_mol": {"ωB97M-V": 51.0, "PBE0-D3(BJ)": 56.5, "r²SCAN-D4": 55.1, "LC-ωPBE-D3(BJ)": 45.8, "ωB97M-V in C-PCM": 61.1}, "range_over_the_methods_kJ_per_mol": 15.3, "that_range_as_percent_of_ωB97M-V's_barrier": 30, "by_ωB97M-V_it_runs": "from the reactants' complex to saddle 1", "its_parts_by_ωB97M-V_kJ_per_mol": {"energy_in_a_vacuum": 80.8, "the_continuum": -31.6, "zero_point_energy": 0.3, "thermal_enthalpy": -1.8, "minus_T_times_entropy": 3.4}, "the_same_rise_by_the_structures'_B3LYP-D4_kJ_per_mol": 49.9}, "rates": [{"celsius": 25, "barrier_by_ωB97M-V_kJ_per_mol": 51.0, "log10_of_the_rate_per_second_with_1_mol_per_L_of_etchant": {"ωB97M-V": 3.9, "PBE0-D3(BJ)": 2.9, "r²SCAN-D4": 3.1, "LC-ωPBE-D3(BJ)": 4.8, "ωB97M-V in C-PCM": 2.1}}, {"celsius": 80, "barrier_by_ωB97M-V_kJ_per_mol": 51.6, "log10_of_the_rate_per_second_with_1_mol_per_L_of_etchant": {"ωB97M-V": 5.2, "PBE0-D3(BJ)": 4.4, "r²SCAN-D4": 4.6, "LC-ωPBE-D3(BJ)": 6.0, "ωB97M-V in C-PCM": 3.8}}, {"celsius": 160, "barrier_by_ωB97M-V_kJ_per_mol": 52.4, "log10_of_the_rate_per_second_with_1_mol_per_L_of_etchant": {"ωB97M-V": 6.6, "PBE0-D3(BJ)": 4.6, "r²SCAN-D4": 6.1, "LC-ωPBE-D3(BJ)": 6.7, "ωB97M-V in C-PCM": 5.4}}], "net_reaction": {"about": "That bond's reaction with the neutral reagent, between separate molecules in the continuum with no explicit water, each at 1 mol/L but for water, which is pure. Against eight measured equilibria, ωB97M-V's net reactions are 28 kJ/mol (109%) too favourable for the four in which HF replaces a borate's OH, and 6 (47%) off on average for the rest.", "smiles": "O + [OH][Ti]([OH])([OH])[O][Ti]([OH])([OH])[OH] >> [OH][Ti]([OH])([OH])[OH] + [OH][Ti]([OH])([OH])[OH]", "free_energy_at_25_C_kJ_per_mol": {"ωB97M-V": 10.6, "PBE0-D3(BJ)": 14.3, "r²SCAN-D4": 14.1, "LC-ωPBE-D3(BJ)": 12.0, "CCSD(T)": 25.3, "ωB97M-V in C-PCM": 9.7}, "energy_without_thermal_terms_by_ωB97M-V_kJ_per_mol": 41.7}, "starts_in_the_search": 11845, "series": ["M(OH)₃–OM(OH)₃, in which what changes is the element M", "Ti(OH)₃–OTi(OH)₃ with each etchant"], "structures_ang": {"the separate cluster": ["O -1.790 0.089 1.139", "Ti -1.067 1.429 0.166", "O -0.587 2.858 1.194", "O -2.197 2.038 -1.131", "O 0.405 0.627 -0.563", "Ti 1.207 -0.985 -0.468", "O 2.856 -0.917 0.282", "O 0.030 -1.947 0.574", "O 1.415 -1.752 -2.107", "H -1.312 -0.775 1.121", "H -0.229 2.789 2.094", "H -2.827 1.477 -1.610", "H 3.134 -0.312 0.989", "H 0.258 -2.747 1.076", "H 0.703 -1.872 -2.757"], "the reactants' complex": ["O -0.381 0.294 3.173", "Ti -0.814 0.030 1.415", "O -1.050 -1.810 1.316", "O -1.912 0.163 -0.424", "O 0.788 0.120 0.622", "Ti 1.831 0.886 -0.687", "O 3.598 1.273 -0.364", "O 2.514 -1.207 -0.936", "O 1.342 0.710 -2.480", "O 1.129 2.587 -0.422", "O -2.894 0.258 2.105", "O -1.008 2.194 1.116", "O -0.763 -1.110 -2.409", "O 0.444 -2.891 -0.653", "H -0.983 0.189 3.926", "H -1.811 -2.262 1.713", "H -1.502 -0.337 -1.204", "H 4.271 0.574 -0.344", "H 2.970 -1.410 -1.768", "H 1.017 1.496 -2.948", "H 1.791 -1.885 -0.837", "H 1.328 3.377 -0.948", "H -3.070 0.877 2.832", "H -0.994 2.715 1.935", "H -3.565 0.437 1.425", "H -0.003 -0.499 -2.555", "H -0.246 2.519 0.558", "H -2.089 1.064 -0.737", "H -0.366 -1.873 -1.934", "H -0.112 -2.623 0.125", "H 0.541 -3.854 -0.611"], "saddle 1": ["O -0.398 -1.293 -1.989", "Ti -1.226 0.061 -0.993", "O -2.954 -0.572 -1.055", "O 0.138 1.345 -1.247", "O -0.668 -0.473 0.686", "Ti 2.165 -1.156 0.995", "O 2.234 0.785 0.169", "O 0.963 -2.483 1.531", "O 3.694 -1.692 1.233", "O -1.974 1.128 -3.026", "O -2.278 1.894 -0.051", "O 2.019 -0.028 2.759", "O 1.968 -1.693 -1.012", "O -0.303 1.153 2.804", "H -0.891 -2.095 -2.225", "H -3.732 -0.143 -1.443", "H 0.047 2.217 -1.659", "H 1.440 1.072 -0.394", "H 1.260 -3.355 1.832", "H 1.138 0.445 2.907", "H -2.578 0.568 -3.540", "H 2.432 1.515 0.776", "H -1.243 1.335 -3.630", "H -3.223 1.992 -0.249", "H -1.876 2.759 -0.229", "H 2.248 -0.488 3.583", "H -0.600 -1.401 0.982", "H 1.061 -1.572 -1.445", "H 2.629 -1.345 -1.632", "H -0.589 0.600 2.033", "H -0.901 0.918 3.529"], "the products' complex": ["O 1.220 -0.294 -1.405", "Ti 2.379 0.777 0.021", "O 0.613 1.929 0.053", "O 3.808 -0.209 -0.533", "O 1.730 -0.250 1.418", "Ti -2.381 -0.453 0.150", "O 2.615 2.073 -1.792", "O -3.848 0.178 -0.273", "O -1.525 0.983 1.103", "O -3.147 -1.332 2.030", "O -1.340 -0.412 -1.454", "O -0.537 -1.705 1.091", "O -2.821 -2.592 -0.400", "O 3.249 2.092 0.950", "H 0.200 -0.330 -1.422", "H 0.364 2.383 -0.767", "H 4.175 -0.256 -1.429", "H 2.526 1.609 -2.641", "H -0.241 1.542 0.465", "H -2.079 1.734 1.362", "H -2.445 -1.582 2.653", "H 3.455 2.558 -1.839", "H 1.733 0.101 2.323", "H -1.727 -0.063 -2.270", "H -3.775 -0.786 2.530", "H -0.301 -2.485 0.568", "H 0.303 -1.189 1.195", "H -2.913 -2.735 -1.355", "H -3.621 -2.967 0.002", "H 1.550 -1.166 -1.667", "H 2.780 2.849 1.336"]}, "run_times": ["search by a learned potential (OrbMol-v2) plus a model of solvation (31 atoms): 905 s on 32 vCPUs (AMD EPYC).", "convergence of saddles, with the descents to their ends, by B3LYP-D4 in C-PCM water, in PySCF, 2 runs (31 atoms): 1,197 to 1,310 s each on 16 vCPUs (AMD EPYC, Intel Xeon).", "relaxation of the lowest candidates by B3LYP-D4 in C-PCM water, in PySCF, 6 runs (31 atoms): 556 to 868 s each on 16 vCPUs (AMD EPYC, Intel Xeon).", "search by a learned potential (OrbMol-v2) plus a model of solvation, 5 runs (15 to 31 atoms): 144 to 820 s each on 16 vCPUs (AMD EPYC, Intel Xeon).", "vibrations by B3LYP-D4 in C-PCM water, in PySCF, 3 runs (31 atoms): 1,112 to 2,690 s each on 32 vCPUs (AMD EPYC, Intel Xeon).", "def2-TZVPD single points in PySCF, in four functionals in SMD water, and in ωB97M-V also in C-PCM and a vacuum, 7 runs (31 atoms): 924 to 1,686 s each on 8 vCPUs (AMD EPYC, Intel Xeon).", "relaxation of the lowest candidates by B3LYP-D4 in C-PCM water, in PySCF (15 atoms): 377 s on 8 vCPUs (Intel Xeon).", "vibrations by B3LYP-D4 in C-PCM water, in PySCF (15 atoms): 313 s on 16 vCPUs (AMD EPYC).", "relaxation of the lowest candidates by B3LYP-D4 in C-PCM water, in PySCF, 3 runs (3 to 16 atoms): 17 to 163 s each on 4 vCPUs (AMD EPYC).", "vibrations by B3LYP-D4 in C-PCM water, in PySCF, 3 runs (3 to 16 atoms): 7 to 362 s each on 4 vCPUs (AMD EPYC).", "search by a learned potential (OrbMol-v2) plus a model of solvation, 2 runs (3 to 9 atoms): 10 to 205 s each on 4 vCPUs (AMD EPYC, Intel Xeon).", "def2-TZVPD single points in PySCF, in four functionals in SMD water, and in ωB97M-V also in C-PCM and a vacuum, 4 runs (3 to 16 atoms): 18 to 500 s each on 4 vCPUs (AMD EPYC)."]}